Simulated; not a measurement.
{"formula": "SrLaAgTeSe2", "space_group": "Cmcm", "property": "Bader charges", "method": {"name": "r²SCAN+rVV10, with Bader's analysis of the density", "program": "our DFT code", "known_error": "In our tests on over 100 crystals, our DFT code's and VASP's mean charges of an element differed by 0.01 e in the median, and by about 0.3 e at most, in perchlorates, where our DFT code's match a calculation with all the electrons."}, "notes": ["A Bader charge is not an oxidation state: in a salt it's usually smaller, and in an alloy it also counts how the atoms share the space.", "Our own script averages the atoms' charges, and gives any maximum of the density on a bond between two like atoms of a non-metal or metalloid to those atoms.", "The values leave out spin–orbit coupling.", "The remaining notes are on the crystal's structure and ground state.", "r²SCAN+rVV10 puts Cu's and Ag's filled d levels too high, so such a compound's gap is typically 0.6 to 1.1 eV too narrow, and can close.", "With spin–orbit coupling a gap in r²SCAN+rVV10 is usually too narrow, so it needn't be nearer the real one than the gap without."], "values": {"mean_charges_e": {"Ag": 0.02, "Sr": 1.53, "La": 1.8, "Te": -1.0, "Se": -1.18}, "mean_basin_volumes_Å3": {"Ag": 21.6, "Sr": 20.7, "La": 22.1, "Te": 40.7, "Se": 37.0}}, "structure": {"cell": {"a": 4.311, "b": 14.296, "c": 11.625}, "sites": [["Ag", "4c", 0, 0.4795, 0.25], ["Sr", "4c", 0, 0.7777, 0.25], ["La", "4a", 0, 0, 0], ["Te", "4c", 0, 0.1026, 0.25], ["Se", "8f", 0, 0.3639, 0.0729]], "relaxed_in": "r²SCAN+rVV10", "starting_structure": "a calculated one from the Open Quantum Materials Database"}, "ground_state": {"method": "r²SCAN+rVV10", "program": "our DFT code", "energy_above_hull_meV_per_atom": 76, "magnetic_order": "none"}, "run_times": {"this_property": ["Our DFT code, r²SCAN+rVV10 single point with Bader charges (12 atoms, 108 k-points): 41 s on 4 vCPUs (AMD EPYC)."]}}